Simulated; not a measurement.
{"formula": "Co3Al", "space_group": "Fm-3m", "property": "phonon-limited electrical resistivity", "method": {"name": "Harmonic phonons and their coupling to each spin's electrons by linear response in PBEsol, without spin–orbit coupling, and then the Boltzmann equation with the spins held in the ground state's order, whose result our own script scales to the converged plasma energies", "program": "dft", "known_error": "It leaves out magnons and disorder of the spins, and in our tests it gave 0.24 to 0.79 times the measured resistivities of seven magnets that are ordered at 300 K, and Fe's current a polarisation of 21%, against 77% measured in a film (arXiv:2412.20531)."}, "notes": ["The mesh of phonons stands for a supercell 12 Å wide.", "The current is shared between the spins by Ziman's formula, as if only phonons scattered, and no collision flipped a spin.", "Magnons and disorder of the spins are left out. They add to the resistivity and mix the two spins' currents, the more so the nearer the ordering temperature is, which isn't calculated here.", "A magnet's phonons are interpolated plainly, with no correction from the mesh for the Fermi surface, which can put λ a fifth or more off.", "These numbers are for spins that are held in order, which can itself make directions differ. If the real crystal orders only below 300 K, or not at all, then at 300 K its current isn't polarised, and any disordered moments may scatter more than the phonons do.", "It's in PBEsol since we don't run r²SCAN's linear response on magnets.", "The remaining notes are on the crystal's structure and ground state.", "r²SCAN puts the magnetic metals Cr, Fe and Co too low in energy beside many of their compounds, so one that has been made can seem unstable, most of all where that element is among its competing phases.", "r²SCAN can give a metal moments that are too large, or that the real one lacks, and can choose the wrong order."], "caution": "Some of these results are doubtful; see the notes after them.", "structure": {"cell": {"a": 5.656}, "sites": [["Co", "4a", 0, 0, 0], ["Co", "8c", 0.25, 0.25, 0.25], ["Al", "4b", 0.5, 0.5, 0.5]], "relaxed_in": "r²SCAN", "starting_structure": "a calculated one from the Alexandria database"}, "values": {"resistivity_300K_microohm_cm": 7.9, "current_weighted_mean_free_path_300K_nm": 17, "currents_spin_polarisation_towards_the_majority_percent": 87, "carriers_by_spin": {"majority": {"plasma_energy_eV": 5.3, "states_at_fermi_level_per_eV_per_atom": 0.21, "electron_phonon_coupling_lambda": 0.2, "transport_electron_phonon_coupling": 0.22}, "minority": {"plasma_energy_eV": 2.1, "states_at_fermi_level_per_eV_per_atom": 0.95, "electron_phonon_coupling_lambda": 0.43, "transport_electron_phonon_coupling": 0.49}}}, "ground_state": {"method": "r²SCAN", "program": "dft", "energy_above_hull_meV_per_atom": 43, "magnetic_order": "ferromagnetic"}, "notes_on_the_results": {"notes": ["The values aren't for the structure given, but for the one to which it relaxes again in PBEsol, where its volume is 3.0% smaller. The moments within its atoms' spheres are 21% below the ground state's, and its net moment is 3.97 μB per formula unit, against the ground state's 4.88.", "Any mean free path isn't scaled to the converged plasma energies, and its convergence wasn't checked. With an eighth of the points on the mesh for the Fermi surface, the resistivity differs by 1%. For any spin that carries much of the current, the full mesh's density of states is within 3% of the converged one. The phonons' own mesh wasn't refined. The phonons were calculated directly at none of the wavevectors that would double the primitive cell, so an instability there could be missed.", "The remaining notes are on the crystal's structure and ground state.", "Learned potentials relaxed some other structures of this formula and put them higher, and DFT didn't calculate them, so one may still be lower."]}, "run_times": {"this_property": ["PBEsol single point (4 atoms, 6×6×6 k-mesh, spin-polarised): 5 s on 4 vCPUs (Intel Xeon).", "PBEsol relaxation, 2 runs (4 atoms, spin-polarised): 10 s (1,024 k-points, 6 steps) and 28 s (17×17×17 k-mesh, 5 steps) on 4 vCPUs (Intel Xeon).", "PBEsol DFPT electron–phonon coupling with its ground state and Boltzmann resistivity (4 atoms, 9×9×9 k-mesh, 3×3×3 q-mesh, 24×24×24 fine k- and q-mesh, spin-polarised): 13 min on 16 vCPUs (Intel Xeon).", "Together these used 3.4 vCPU-hours."]}}